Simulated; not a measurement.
{"formula": "TlCeCuSe3", "space_group": "Cmcm", "property": "band gap", "method": {"name": "HSE06, without phonons or spin–orbit coupling, but for the values that name the coupling", "program": "dft", "known_error": "In our three tests on gaps that end in an empty f level, HSE06 without spin–orbit coupling lay 0 to 1.1 eV above the measured optical gap."}, "notes": ["The change that spin–orbit coupling makes to the gap is from HSE06 made self-consistent with it.", "Coordinates of k are in the reciprocal axes of the conventional cell.", "The remaining notes are on the crystal's structure and ground state.", "r²SCAN leaves the 4f electron of trivalent Ce at the Fermi level, which can make an insulator a metal. A partly filled 4f shell has several states in r²SCAN, and a calculation can end in one that is up to 0.1 eV per atom above the lowest."], "caution": "The crystal's structure or ground state is in some doubt; see the notes after the results.", "values": {"band_gap_eV": 1.26, "gap_type": "indirect", "valence_top_at": "Γ", "conduction_bottom_at": "zone-boundary point k = (0.5, 0.5, 0)", "least_direct_gap_eV": 1.4, "least_direct_gap_at": "Γ", "band_gap_with_spin_orbit_eV": 1.12, "least_direct_gap_with_spin_orbit_eV": 1.27}, "structure": {"cell": {"a": 4.109, "b": 14.154, "c": 10.736}, "sites": [["Tl", "4c", 0, 0.2521, 0.25], ["Ce", "4a", 0, 0, 0], ["Cu", "4c", 0, 0.5349, 0.25], ["Se", "4c", 0, 0.9346, 0.25], ["Se", "8f", 0, 0.3686, 0.564]], "relaxed_in": "r²SCAN+rVV10", "starting_structure": "a calculated one from the Alexandria database"}, "ground_state": {"method": "r²SCAN+rVV10", "program": "dft", "energy_above_hull_meV_per_atom": 0, "band_gap_eV": 0.64, "band_gap_with_spin_orbit_eV": 0.55, "magnetic_order": "none"}, "notes_on_the_results": {"notes": ["The remaining notes are on the crystal's structure and ground state.", "Its Ce comes out tetravalent, with no moment, which is doubtful in a compound without N, O, F or Cl: in our tests Ce was trivalent in all 30 such compounds that had a gap and a measured structure, though most of their formulas ask for that. So the real crystal, if it exists, may have moments on Ce, and then a narrower gap or none, whatever the method's usual error."]}, "run_times": {"this_property": ["HSE06 single point with band energies, 2 runs (12 atoms): 81 s (12 k-points, bands at 1 k-point) and 5.4 min (81 k-points, bands at 7 k-points) on 16 vCPUs.", "HSE06+SOC single point with band energies (12 atoms, 12 k-points, bands at 1 k-point): 3.4 min on 32 vCPUs (Intel Xeon).", "Together these used 3.6 vCPU-hours."]}}